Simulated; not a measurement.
{"formula": "Bi2O3", "space_group": "P2_1/c", "property": "the gap and the moments in a hybrid functional", "method": {"name": "a hybrid functional, starting from the crystal as relaxed in r²SCAN", "program": "dft", "settings": {"hybrid": "PBE0"}, "run_in": "PBE0", "as_run": ["The DFT code calculated the crystal as relaxed in r²SCAN, with no atom moved, in PBE0, which has 25% exact exchange at every range, with the rest of exchange and correlation from PBE."], "in_general": "Bands and any moments are made self-consistent in the hybrid from the ground state's magnetic order, with atoms held and without spin–orbit coupling. The less a crystal screens, the more exact exchange it needs. In our tests against 125 nonmagnetic solids' measured gaps, HSE06 was mostly nearer where PBE0 gave under 5 eV, which averaged 0.5 too wide. PBE0 was nearer above. Beyond 6.5 eV both fell short. The DFT code gives the levels and the moments, and our own scripts find the band edges among them.", "caveats": ["Spin–orbit coupling, which is left out, may narrow this gap. In our tests on 266 insulators with bismuth, pooled over methods from PBE and r²SCAN to hybrids and G₀W₀, it took 0.45 eV off the gap in the median, and up to 1.7."]}, "notes": ["The DFT code calculated the crystal as relaxed in r²SCAN, with no atom moved, in PBE0, which has 25% exact exchange at every range, with the rest of exchange and correlation from PBE."], "structure": {"cell": {"a": 5.87, "b": 8.222, "c": 7.514, "beta": 112.94}, "sites": [["Bi", "4e", 0.0239, 0.1821, 0.3623], ["Bi", "4e", 0.4589, 0.5419, 0.723], ["O", "4e", 0.232, 0.5288, 0.9911], ["O", "4e", 0.2652, 0.5478, 0.3731], ["O", "4e", 0.277, 0.1963, 0.2084]], "relaxed_in": "r²SCAN", "starting_structure": "a measured one from the Crystallography Open Database"}, "values": {"band_gap_by_PBE0_in_eV": 4.06}, "notes_on_the_results": {"notes": ["Band gap (PBE0): 4.06 eV, indirect, from a point near k = (0.14, 0, −0.52) to Γ. The least direct gap is 4.28 eV, at a point near k = (0.26, 0, 0.28). Spin–orbit coupling, which is left out, may narrow this gap. In our tests on 266 insulators with bismuth, pooled over methods from PBE and r²SCAN to hybrids and G₀W₀, it took 0.45 eV off the gap in the median, and up to 1.7. r²SCAN's own gap is 2.76 eV, and its least direct gap is 2.97 eV. Here k is in the reciprocal axes of the conventional cell."]}, "run_times": {"this_calculation": ["PBE0 single point with band energies (20 atoms, 36 k-points, bands at 10 k-points): 5.1 min on 16 vCPUs (Intel Xeon)."]}}